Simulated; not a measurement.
{"material": "amorphous La₀.₆Al₀.₄O₀.₉₁N₀.₃₉ on 4H-SiC", "family": "amorphous insulators on GaN and silicon carbide", "design": {"channel": "4H-SiC", "host": "La", "guest": "Al", "share": 0.4, "nitrogen": 0.3}, "what": "one cell of amorphous La₀.₆Al₀.₄O₀.₉₁N₀.₃₉", "formula": "Al18La27N17O42", "method": "Quenched from the melt with the learned potential PET-MAD, which also gave the vibrations, and relaxed with its cell in r²SCAN (our DFT code). The gap with vibrations is from one snapshot, so its difference from the gap at rest is noisy. A gap is at Γ. It passes over one filled level for every 20 anions, and up to as many empty ones that are spread over fewer than ten atoms. The optical permittivity is from r²SCAN in VASP.", "check_against_measurements": {"summary": "Barriers for holes were compared with 18 photoemission values from three groups, mostly of simple oxides on GaN. A change of insulator within one group's values was 0.63 eV off, against 1.03 eV for predicting no change, but among the metal oxides alone it was hardly better than predicting no change. Barriers for electrons failed the same check (1.6 eV off, no better than no change), and oxynitrides, the interface's own dipole and the other properties are unchecked.", "properties": {"barrier for holes": {"bar": "missed, with an error in a change of 0.63 eV, where 0.5 was allowed and predicting no change gives 1.03", "least_change_taken_as_resolved": "0.65 eV"}}, "failed": {"barrier for electrons": "an error in a change of 1.63 eV, against a bar of 0.50 and 1.60 for predicting no change"}}, "known_limit": "Against 12 measured cases on GaN and SiC, ten of this method's conduction edges were within about 0.8 eV, as often high as low. MgO's was about 3 eV too low, and that of an oxide of Al and Ti 1.5 eV too high. So a change in the barrier for electrons between insulators was no better than predicting none.", "caveats": ["By our own rule, a cell is partly crystallised if its cations' strongest Bragg peak is over half a perfect crystal's. Glassy ones have 0.15 to 0.4 of it, and some lie between.", "The hybrid's gaps of these glasses can miss those of real films by about 2 eV either way. Silica's is 9.9 eV against a measured 8.9 (Afanas'ev and Stesmans, 2000), and MgO's barriers on GaN are 2.3 eV for holes and 0.1 for electrons, against a measured 1.2 and 2.8 (Supardan and colleagues, 2019)."], "quench_ps": 13.8, "partly_crystallised": false, "density_g_cm3": 5.257, "optical_permittivity_zz": 4.498, "gap_ev": {"r2scan": 2.826, "hse06": 3.644, "dielectric_dependent_pbe0": 4.16, "dielectric_dependent_pbe0_with_vibrations": 3.919}, "cations": {"Al": {"anions_around": 4.0, "median_bond_angstrom": 1.811}, "La": {"anions_around": 6.444, "median_bond_angstrom": 2.532}}, "largest_force_left_ev_angstrom": 0.016, "structure_from_learned_potential": {"lattice_angstrom": [[11.725, 0.0, 0.0], [0.0, 11.725, 0.0], [0.0, 0.0, 11.725]], "sites_fractional": [["Al", 0.4003, 0.273, 0.0257], ["O", 0.4933, 0.9716, 0.2004], ["O", 0.9234, 0.1031, 0.9723], ["Al", 0.2233, 0.729, 0.3385], ["La", 0.2702, 0.7343, 0.6199], ["N", 0.1316, 0.8025, 0.4426], ["N", 0.769, 0.2174, 0.7417], ["La", 0.4981, 0.3192, 0.3446], ["O", 0.3496, 0.6823, 0.4278], ["O", 0.6893, 0.0008, 0.9473], ["O", 0.0374, 0.6493, 0.6321], ["La", 0.0197, 0.4748, 0.2694], ["O", 0.6929, 0.2975, 0.4308], ["N", 0.1583, 0.0919, 0.4715], ["La", 0.0279, 0.9682, 0.5779], ["Al", 0.5513, 0.8843, 0.6854], ["La", 0.1164, 0.5045, 0.8091], ["O", 0.1514, 0.0869, 0.1287], ["Al", 0.0093, 0.7184, 0.4901], ["La", 0.3671, 0.3912, 0.6409], ["O", 0.137, 0.8869, 0.9322], ["Al", 0.2326, 0.212, 0.1501], ["La", 0.7587, 0.4033, 0.8001], ["O", 0.6569, 0.593, 0.7835], ["N", 0.5153, 0.1693, 0.0111], ["O", 0.3798, 0.8827, 0.0204], ["O", 0.3429, 0.4239, 0.4439], ["La", 0.8395, 0.735, 0.2855], ["N", 0.4276, 0.2194, 0.536], ["O", 0.4431, 0.5968, 0.6557], ["O", 0.0014, 0.7462, 0.1283], ["O", 0.4548, 0.4147, 0.0111], ["Al", 0.5854, 0.5516, 0.6577], ["Al", 0.6431, 0.9736, 0.2552], ["O", 0.9646, 0.3177, 0.4326], ["La", 0.3415, 0.056, 0.5885], ["N", 0.9559, 0.5835, 0.4274], ["N", 0.8793, 0.8093, 0.5001], ["La", 0.6291, 0.8137, 0.0111], ["Al", 0.1003, 0.6709, 0.0407], ["O", 0.04, 0.6851, 0.8922], ["Al", 0.0606, 0.8171, 0.8153], ["La", 0.8423, 0.176, 0.339], ["La", 0.9173, 0.9266, 0.0737], ["La", 0.0089, 0.2902, 0.0288], ["O", 0.3106, 0.0801, 0.784], ["Al", 0.2691, 0.8053, 0.9495], ["N", 0.3838, 0.2225, 0.2005], ["N", 0.8708, 0.2917, 0.1788], ["La", 0.8171, 0.7061, 0.6781], ["La", 0.1684, 0.2886, 0.4336], ["Al", 0.5008, 0.1218, 0.1637], ["La", 0.8188, 0.0347, 0.7957], ["O", 0.8199, 0.0528, 0.5439], ["O", 0.5467, 0.8304, 0.8245], ["O", 0.437, 0.8559, 0.5894], ["O", 0.0663, 0.5182, 0.0561], ["N", 0.2548, 0.669, 0.0237], ["N", 0.8437, 0.5502, 0.1927], ["O", 0.4962, 0.7509, 0.2139], ["O", 0.6598, 0.6394, 0.3204], ["O", 0.5809, 0.603, 0.0615], ["N", 0.9704, 0.3763, 0.8489], ["O", 0.4404, 0.522, 0.2614], ["N", 0.6497, 0.1281, 0.229], ["O", 0.9364, 0.9912, 0.2594], ["O", 0.3137, 0.7569, 0.8138], ["La", 0.4744, 0.0252, 0.8843], ["N", 0.123, 0.4125, 0.6122], ["La", 0.131, 0.9815, 0.2987], ["La", 0.8663, 0.5904, 0.0], ["La", 0.7676, 0.4809, 0.4401], ["O", 0.3108, 0.4791, 0.8134], ["La", 0.9655, 0.2723, 0.6624], ["La", 0.7222, 0.1811, 0.0393], ["O", 0.5447, 0.0349, 0.6951], ["O", 0.9246, 0.8588, 0.7651], ["O", 0.6648, 0.9157, 0.3938], ["O", 0.6274, 0.4209, 0.2042], ["O", 0.1508, 0.3165, 0.2257], ["O", 0.2738, 0.8419, 0.2491], ["O", 0.8061, 0.7695, 0.9767], ["Al", 0.3983, 0.8545, 0.1698], ["Al", 0.555, 0.611, 0.2136], ["O", 0.732, 0.881, 0.174], ["N", 0.7308, 0.4046, 0.0027], ["La", 0.4362, 0.6142, 0.8678], ["N", 0.2021, 0.5818, 0.2837], ["Al", 0.3307, 0.5463, 0.3624], ["O", 0.5827, 0.4013, 0.6554], ["Al", 0.0073, 0.511, 0.5624], ["Al", 0.7669, 0.9171, 0.5075], ["La", 0.6295, 0.1976, 0.5966], ["Al", 0.7758, 0.4125, 0.1596], ["N", 0.2437, 0.2695, 0.0009], ["O", 0.0215, 0.0985, 0.7384], ["O", 0.1438, 0.8644, 0.6978], ["O", 0.6818, 0.8541, 0.6192], ["Al", 0.5924, 0.4509, 0.0555], ["La", 0.1545, 0.0915, 0.8928], ["O", 0.663, 0.6167, 0.5492], ["La", 0.5431, 0.7495, 0.4443], ["La", 0.2744, 0.4905, 0.11], ["O", 0.8681, 0.4741, 0.6228]]}, "structure_after_r2scan": {"lattice_angstrom": [[11.558, -0.159, -0.175], [-0.159, 11.792, 0.209], [-0.175, 0.209, 11.936]], "sites_fractional": [["Al", 0.3947, 0.2726, 0.0304], ["O", 0.4867, 0.971, 0.2032], ["O", 0.9212, 0.102, 0.9736], ["Al", 0.2246, 0.7266, 0.3369], ["La", 0.2692, 0.7345, 0.6163], ["N", 0.1407, 0.7991, 0.4409], ["N", 0.7722, 0.217, 0.7382], ["La", 0.4935, 0.3194, 0.3427], ["O", 0.354, 0.679, 0.425], ["O", 0.6772, 0.0108, 0.9433], ["O", 0.0432, 0.6511, 0.6304], ["La", 0.0177, 0.4813, 0.2704], ["O", 0.6886, 0.3011, 0.4331], ["N", 0.1521, 0.0969, 0.4738], ["La", 0.0223, 0.9742, 0.5822], ["Al", 0.5514, 0.8844, 0.6862], ["La", 0.1175, 0.5053, 0.8097], ["O", 0.1402, 0.0858, 0.1362], ["Al", 0.0124, 0.723, 0.4916], ["La", 0.3609, 0.3946, 0.6391], ["O", 0.1393, 0.8861, 0.9259], ["Al", 0.2255, 0.2113, 0.1535], ["La", 0.7662, 0.3966, 0.8065], ["O", 0.6741, 0.5891, 0.7833], ["N", 0.5078, 0.1695, 0.0157], ["O", 0.3793, 0.8835, 0.0153], ["O", 0.3446, 0.4243, 0.4394], ["La", 0.8458, 0.7499, 0.289], ["N", 0.4192, 0.2217, 0.539], ["O", 0.451, 0.5992, 0.657], ["O", 0.0032, 0.7312, 0.1147], ["O", 0.4507, 0.4156, 0.0155], ["Al", 0.5921, 0.5483, 0.6631], ["Al", 0.6402, 0.9709, 0.2542], ["O", 0.9591, 0.3263, 0.4335], ["La", 0.3346, 0.0574, 0.5944], ["N", 0.9592, 0.5897, 0.4274], ["N", 0.882, 0.8112, 0.5023], ["La", 0.6258, 0.8201, 0.0135], ["Al", 0.0988, 0.6625, 0.0292], ["O", 0.0344, 0.6831, 0.8828], ["Al", 0.0623, 0.8188, 0.8101], ["La", 0.8288, 0.1869, 0.3514], ["La", 0.9378, 0.9198, 0.0694], ["La", 0.0058, 0.2955, 0.0319], ["O", 0.3082, 0.0971, 0.7842], ["Al", 0.2705, 0.8019, 0.9431], ["N", 0.3806, 0.2199, 0.2008], ["N", 0.8706, 0.2878, 0.1847], ["La", 0.8244, 0.7038, 0.6797], ["La", 0.1664, 0.2902, 0.4321], ["Al", 0.4956, 0.1213, 0.1672], ["La", 0.8164, 0.0361, 0.802], ["O", 0.8187, 0.0518, 0.5356], ["O", 0.547, 0.8278, 0.8238], ["O", 0.4352, 0.8584, 0.5875], ["O", 0.0614, 0.512, 0.0504], ["N", 0.2552, 0.663, 0.0156], ["N", 0.8392, 0.5481, 0.1974], ["O", 0.4982, 0.752, 0.1954], ["O", 0.6583, 0.6434, 0.3233], ["O", 0.5908, 0.6013, 0.0646], ["N", 0.9754, 0.3675, 0.8438], ["O", 0.4436, 0.5231, 0.2599], ["N", 0.6471, 0.127, 0.2346], ["O", 0.9545, 0.9317, 0.259], ["O", 0.3107, 0.7535, 0.8114], ["La", 0.4745, 0.031, 0.8831], ["N", 0.1302, 0.4181, 0.6123], ["La", 0.1409, 0.9775, 0.3076], ["La", 0.8522, 0.6001, 0.0082], ["La", 0.7687, 0.4889, 0.4375], ["O", 0.3132, 0.4783, 0.8081], ["La", 0.9663, 0.2744, 0.6607], ["La", 0.7206, 0.1753, 0.0495], ["O", 0.5479, 0.0336, 0.6969], ["O", 0.9244, 0.8631, 0.7613], ["O", 0.6684, 0.9069, 0.3888], ["O", 0.6268, 0.4095, 0.2042], ["O", 0.1519, 0.3178, 0.2264], ["O", 0.2738, 0.8394, 0.2452], ["O", 0.8065, 0.7834, 0.9792], ["Al", 0.3954, 0.8533, 0.1637], ["Al", 0.5573, 0.6168, 0.2115], ["O", 0.7308, 0.8935, 0.1694], ["N", 0.7311, 0.4024, 0.0065], ["La", 0.438, 0.6145, 0.8641], ["N", 0.2036, 0.5829, 0.2789], ["Al", 0.3347, 0.5472, 0.3577], ["O", 0.582, 0.3993, 0.6652], ["Al", 0.012, 0.5147, 0.5619], ["Al", 0.7658, 0.9145, 0.5072], ["La", 0.6228, 0.2048, 0.6016], ["Al", 0.776, 0.4073, 0.163], ["N", 0.2348, 0.2708, 0.0058], ["O", 0.0214, 0.0996, 0.7399], ["O", 0.1452, 0.8653, 0.693], ["O", 0.6785, 0.8502, 0.6163], ["Al", 0.5926, 0.4489, 0.0591], ["La", 0.1535, 0.1005, 0.8937], ["O", 0.6671, 0.6117, 0.5515], ["La", 0.5475, 0.7447, 0.4543], ["La", 0.2742, 0.4893, 0.112], ["O", 0.8732, 0.4764, 0.6237]]}, "run_times": ["r²SCAN and HSE06 on the channel's crystal in our DFT code (8 atoms): 8 s on 16 vCPUs (Intel Xeon).", "melt, quench and vibrations of the glass with PET-MAD, 6 runs (104 atoms): 1,958 to 2,063 s each on 4 vCPUs (AMD EPYC).", "r²SCAN relaxation of the glass in our DFT code, 6 runs (104 atoms): 198 to 858 s each on 16 vCPUs (AMD EPYC, Intel Xeon).", "levels of the glass in our DFT code, once with HSE06 and twice with dielectric-dependent PBE0, 6 runs (104 atoms): 335 to 653 s each on 16 vCPUs (AMD EPYC, Intel Xeon).", "melt and quench of the insulator on the channel with PET-MAD, 10 runs (282 atoms): 725 to 1,823 s each on 16 vCPUs (AMD EPYC, Intel Xeon).", "r²SCAN relaxation of the stack in our DFT code, 10 runs (378 atoms): 339 to 571 s each on 16 vCPUs (AMD EPYC, Intel Xeon)."]}